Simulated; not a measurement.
{"title": "B in place of Ge, by its depth in Ge(001)-2×1, strained by −3.0% in its plane", "sort": "surface segregation", "process": "epitaxy on Ge from the vapour, or its doping, pretreatment or contamination", "equation": "B (deep) + Ge (shallow) → B (shallow) + Ge (deep)", "surface": "Ge(001)-2×1, strained by −3.0% in its plane: rows of dimers, four to a cell. It is clean.", "series": [{"series": "surface segregation, as the strain changes (dopant: B; crystal: Ge; face: (001)-2×1; cover: none; in a cell of four dimers)", "what_changes": "the strain", "here": "strained by −3.0% in its plane"}, {"series": "surface segregation, as the crystal changes (dopant: B; face: (001)-2×1; cover: none; strain: strained by −3.0% in its plane)", "what_changes": "the crystal", "here": "Ge, in a cell of four dimers"}, {"series": "surface segregation, as the dopant changes (crystal: Ge; face: (001)-2×1; cover: none; strain: strained by −3.0% in its plane; in a cell of four dimers)", "what_changes": "the dopant", "here": "B"}], "method": {"slab": "The slab has 14 atomic layers, and was built, before its strain, at the bulk's r²SCAN+rVV10 lattice constants. Its lowest two layers are held, as is the underside's ending of H. The top's reconstruction and cover were chosen, and weren't tested against others. The dopant was relaxed from the lattice's sites. No other form, such as an interstitial, was searched for. For this record DFT relaxed all but the 32 held atoms of the slab's 128 (BGe₁₁₁H₁₆), in a periodic cell of 10.97 by 10.97 Å at 90° (1.20 nm²) that is 32.5 Å high.", "dft": "Plane-wave PAW DFT in our DFT code, with a cutoff of 510 eV (around which the plane waves fade out), a 2×2 mesh of k-points shifted from Γ by 0.5 and 0.5 of a step, Gaussian smearing of 0.02 eV and a dipole correction. Structures were converged on r²SCAN+rVV10's own forces, to 0.03 eV/Å unless a doubt says otherwise, by our optimiser, in which a learned potential only chooses the next point. Each energy is then a single point with a search for lower electronic states, magnetic ones included. The values in HSE06-D3(BJ), rev-vdW-DF2 and RPBE are such single points on r²SCAN+rVV10's structures, and not those methods' own minima or saddles. RPBE has no dispersion term, so can put a state that dispersion binds, as it does a large adsorbed molecule, far too high.", "search": "Each slab was relaxed by DFT from the built lattice, with no search for rebuilt forms, so a lower form may exist."}, "known_errors": ["This sort of step missed our check against measurements. Against 6 measured segregation enthalpies on Si(001) and Ge(001), r²SCAN+rVV10 was off by 0.29 eV on average (53% of their mean size), and too low in 4. On the same structures the error was 0.30 eV (53%) in HSE06-D3(BJ), 0.26 eV (47%) in rev-vdW-DF2, 0.28 eV (51%) in RPBE. Of 9 differences over 0.3 eV between those cases, r²SCAN+rVV10 had the right sign in 8, and was off by 0.39 eV (72%) on average. The references are all one laboratory's, from growth that may not have reached equilibrium, and no compound was checked.", "On our structures, mostly of non-metals, VASP's single points repeated 133 of r²SCAN+rVV10's barriers to 0.008 eV on average (1% of their mean size), and 159 reaction energies to 0.012 eV (1%). A finer k-mesh moved such values by under 0.01 eV on average (under 1%), and by 0.17 eV at most.", "Segregation energies can depend more on the k-mesh than that average, where the dopant gives a carrier. A dopant can also give its carrier to the surface's own states, and its energy then needn't have levelled off by the deep reference's layer.", "Energies are electronic ones, extrapolated to no smearing, with no zero-point, thermal or entropy terms and no spin–orbit coupling. They hold for this slab and coverage, and the slab's size wasn't varied for this case."], "doubts": ["Some of these results are doubtful; see the notes after them."], "values": [{"quantity": "segregation energy to the top atomic layer", "definition": "The neutral slab's energy with the B atom there, less that with it in the ninth atomic layer, so it's negative where the shallower site is favoured. There is one B atom to 120 Å² of the face, so neither state is the dilute bulk's.", "eV": {"r²SCAN+rVV10": 0.55, "HSE06-D3(BJ)": 0.63, "rev-vdW-DF2": 0.69, "RPBE": 0.65}, "agreement": "The slab's 3 methods with dispersion agree on the sign, and span 0.14 eV, or 25% of r²SCAN+rVV10's value. RPBE, without dispersion, has the same sign as r²SCAN+rVV10."}, {"quantity": "segregation energy to the second atomic layer", "definition": "As for the value before, at this site.", "eV": {"r²SCAN+rVV10": 0.07, "HSE06-D3(BJ)": 0.1, "rev-vdW-DF2": 0.1, "RPBE": 0.03}, "agreement": "The slab's 3 methods with dispersion agree on the sign, and span 0.03 eV."}, {"quantity": "segregation energy to the third atomic layer (between the dimer rows)", "definition": "As for the value before, at this site.", "eV": {"r²SCAN+rVV10": 0.27, "HSE06-D3(BJ)": 0.26, "rev-vdW-DF2": 0.24, "RPBE": 0.22}, "agreement": "The slab's 3 methods with dispersion agree on the sign, and span 0.03 eV, or 11% of r²SCAN+rVV10's value. RPBE, without dispersion, has the same sign as r²SCAN+rVV10."}, {"quantity": "segregation energy to the third atomic layer (under a dimer row)", "definition": "As for the value before, at this site.", "eV": {"r²SCAN+rVV10": 0.06, "HSE06-D3(BJ)": 0.06, "rev-vdW-DF2": 0.06, "RPBE": 0.02}, "agreement": "The slab's 3 methods with dispersion agree on the sign, and span 0.00 eV."}, {"quantity": "segregation energy to the fourth atomic layer (between the dimer rows)", "definition": "As for the value before, at this site.", "eV": {"r²SCAN+rVV10": 0.2, "HSE06-D3(BJ)": 0.19, "rev-vdW-DF2": 0.18, "RPBE": 0.17}, "agreement": "The slab's 3 methods with dispersion agree on the sign, and span 0.02 eV, or 10% of r²SCAN+rVV10's value. RPBE, without dispersion, has the same sign as r²SCAN+rVV10."}, {"quantity": "segregation energy to the fourth atomic layer (under a dimer row)", "definition": "As for the value before, at this site.", "eV": {"r²SCAN+rVV10": -0.17, "HSE06-D3(BJ)": -0.19, "rev-vdW-DF2": -0.14, "RPBE": -0.17}, "agreement": "The slab's 3 methods with dispersion agree on the sign, and span 0.05 eV, or 29% of r²SCAN+rVV10's value. RPBE, without dispersion, has the same sign as r²SCAN+rVV10."}, {"quantity": "segregation energy to the sixth atomic layer", "definition": "As for the value before, at this site.", "eV": {"r²SCAN+rVV10": -0.02, "HSE06-D3(BJ)": -0.02, "rev-vdW-DF2": -0.01, "RPBE": -0.02}, "agreement": "The slab's 3 methods with dispersion agree on the sign, and span 0.01 eV."}], "notes": ["In HSE06-D3(BJ) the total moment of 8 of the states doesn't fit the number of electrons, since levels are partly filled over the k-points. A state with a gap may lie lower in that method."], "states": {"about": "All of these are r²SCAN+rVV10's, unless a key names another method. An atom's number is its place in the cell, and a bonded neighbour is any atom within about 1.3 times the sum of the covalent radii, which at a saddle can be a mere contact. Bader's charges are left out where their basins were doubtful, and on a slab with covalent bonds between like atoms, where their signs can mislead. Löwdin's are on another scale, and are too positive by the electrons that their orbitals miss, as their mean shows. A slab's gap and edges are those of the whole thin slab at its k-points, surface states and underside included, so they aren't the material's own. Those points omit Γ, so they can overstate even the slab's gap, and serve only to compare states. The dipole is the whole cell's, and is positive where its positive end is on top.", "each": [{"state": "B in the top atomic layer", "formula": "BGe₁₁₁H₁₆", "forms_relaxed_by_dft": 2, "bonded_neighbours_Å": {"B6": "Ge12 2.05, Ge13 2.05, Ge8 2.12"}, "loewdin_charges_e": {"B6": -0.36, "mean of all atoms": 0.03}, "gap_eV": {"r²SCAN+rVV10": 0.0, "HSE06-D3(BJ)": 0.0}, "dipole_e_Å": -0.37, "positions_Å": "B6 6.14 6.14 25.01; Ge8 7.50 7.50 25.90; Ge12 6.87 4.30 24.47; Ge13 4.30 6.87 24.47"}, {"state": "B in the second atomic layer", "formula": "BGe₁₁₁H₁₆", "forms_relaxed_by_dft": 4, "bonded_neighbours_Å": {"B12": "Ge6 2.06, Ge4 2.06, Ge20 2.09, Ge22 2.20"}, "loewdin_charges_e": {"B12": -0.65, "mean of all atoms": 0.03}, "gap_eV": {"r²SCAN+rVV10": 0.0, "HSE06-D3(BJ)": 0.0}, "dipole_e_Å": -0.3, "positions_Å": "Ge4 8.73 3.66 25.04; Ge6 6.28 5.98 25.04; B12 6.97 4.26 24.16; Ge20 5.69 2.95 23.15; Ge22 8.21 5.48 22.80"}, {"state": "B in the third atomic layer (between the dimer rows)", "formula": "BGe₁₁₁H₁₆", "forms_relaxed_by_dft": 2, "bonded_neighbours_Å": {"B20": "Ge9 2.12, Ge12 2.12, Ge26 2.13, Ge27 2.13"}, "loewdin_charges_e": {"B20": -0.59, "mean of all atoms": 0.03}, "gap_eV": {"r²SCAN+rVV10": 0.0, "HSE06-D3(BJ)": 0.0}, "dipole_e_Å": -0.26, "positions_Å": "Ge9 4.17 1.58 24.13; Ge12 6.81 3.90 24.14; B20 5.49 2.74 22.94; Ge26 6.68 1.49 21.70; Ge27 4.30 3.99 21.70"}, {"state": "B in the third atomic layer (under a dimer row)", "formula": "BGe₁₁₁H₁₆", "forms_relaxed_by_dft": 2, "bonded_neighbours_Å": {"B22": "Ge28 2.07, Ge30 2.07, Ge12 2.12, Ge14 2.12"}, "loewdin_charges_e": {"B22": -0.63, "mean of all atoms": 0.03}, "gap_eV": {"r²SCAN+rVV10": 0.0, "HSE06-D3(BJ)": 0.0}, "dipole_e_Å": -0.25, "positions_Å": "Ge12 7.15 4.29 24.02; Ge14 9.31 6.69 24.02; B22 8.23 5.49 22.65; Ge28 9.43 4.27 21.48; Ge30 7.03 6.70 21.48"}, {"state": "B in the fourth atomic layer (between the dimer rows)", "formula": "BGe₁₁₁H₁₆", "forms_relaxed_by_dft": 2, "bonded_neighbours_Å": {"B27": "Ge38 2.12, Ge35 2.12, Ge21 2.14, Ge20 2.14"}, "loewdin_charges_e": {"B27": -0.6, "mean of all atoms": 0.03}, "gap_eV": {"r²SCAN+rVV10": 0.0, "HSE06-D3(BJ)": 0.0}, "dipole_e_Å": -0.23, "positions_Å": "Ge20 5.32 2.92 22.78; Ge21 2.93 5.32 22.78; B27 4.14 4.14 21.48; Ge35 2.95 2.95 20.18; Ge38 5.31 5.32 20.18"}, {"state": "B in the fourth atomic layer (under a dimer row)", "formula": "BGe₁₁₁H₁₆", "forms_relaxed_by_dft": 2, "bonded_neighbours_Å": {"B30": "Ge38 2.08, Ge40 2.09, Ge22 2.09, Ge24 2.09"}, "loewdin_charges_e": {"B30": -0.64, "mean of all atoms": 0.03}, "gap_eV": {"r²SCAN+rVV10": 0.0, "HSE06-D3(BJ)": 0.0}, "dipole_e_Å": -0.21, "positions_Å": "Ge22 8.06 5.68 22.54; Ge24 5.68 8.06 22.54; B30 6.86 6.87 21.29; Ge38 5.64 5.64 20.14; Ge40 8.11 8.11 20.16"}, {"state": "B in the sixth atomic layer", "formula": "BGe₁₁₁H₁₆", "forms_relaxed_by_dft": 2, "bonded_neighbours_Å": {"B44": "Ge52 2.10, Ge54 2.11, Ge38 2.12, Ge36 2.12"}, "loewdin_charges_e": {"B44": -0.61, "mean of all atoms": 0.03}, "gap_eV": {"r²SCAN+rVV10": 0.0, "HSE06-D3(BJ)": 0.0}, "dipole_e_Å": -0.13, "positions_Å": "Ge36 8.01 2.88 19.79; Ge38 5.65 5.30 19.77; B44 6.84 4.09 18.51; Ge52 5.65 2.91 17.25; Ge54 8.06 5.32 17.30"}, {"state": "B in the ninth atomic layer", "formula": "BGe₁₁₁H₁₆", "forms_relaxed_by_dft": 2, "bonded_neighbours_Å": {"B70": "Ge59 2.11, Ge62 2.11, Ge76 2.12, Ge77 2.12"}, "loewdin_charges_e": {"B70": -0.61, "mean of all atoms": 0.03}, "gap_eV": {"r²SCAN+rVV10": 0.0, "HSE06-D3(BJ)": 0.0}, "dipole_e_Å": 0.03, "positions_Å": "Ge59 4.28 4.28 15.42; Ge62 6.69 6.69 15.45; B70 5.49 5.49 14.19; Ge76 6.70 4.29 12.93; Ge77 4.29 6.70 12.93"}]}, "notes_on_the_results": {"doubts": ["The slab is bonded otherwise in the state “B in the second atomic layer” than in “B in the ninth atomic layer” (Ge4–Ge22 formed), so the energy between them includes that rebuilding."]}, "run_times": ["r²SCAN+rVV10 relaxation in our DFT code, with the learned potential PET-MAD choosing the steps, 18 runs (128 atoms): 575 to 2,214 s each on 32 vCPUs (AMD EPYC, AMD EPYC 9755, Intel Xeon).", "r²SCAN+rVV10 single point in our DFT code, with a search for lower electronic states, 18 runs (128 atoms): 185 to 1,884 s each on 32 vCPUs (AMD EPYC, AMD EPYC 9755, Intel Xeon).", "rev-vdW-DF2 single point in our DFT code, with a search for lower electronic states, 8 runs (128 atoms): 152 to 447 s each on 32 vCPUs (AMD EPYC 9755, Intel Xeon).", "RPBE single point in our DFT code, with a search for lower electronic states, 8 runs (128 atoms): 174 to 707 s each on 32 vCPUs (AMD EPYC 9755, Intel Xeon).", "HSE06-D3(BJ) single point in our DFT code, with a search for lower electronic states, 7 runs (128 atoms): 816 to 1,040 s each on 60 vCPUs (Intel Xeon).", "HSE06-D3(BJ) single point in our DFT code, with a search for lower electronic states (128 atoms): 40 s on one H100."]}